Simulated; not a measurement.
{"formula": "HgZnTe2", "space_group": "P-4m2", "property": "point defect", "of": {"defect": "interstitial H"}, "method": {"name": "DD-RSH-CAM supercell at one k-point, with the atoms held where r²SCAN+rVV10 left them after a search in PBEsol, and corrected for its size", "program": "VASP 6.6.1, with our DFT code for the band gap and the permittivities, and pydefect 0.10.1 for the correction", "known_error": "Hydrogen's levels were 0.13 eV from measured ones on average in eight semiconductors."}, "notes": ["Charges from +1 to −1 were calculated, in a supercell of 48 atoms whose images lie 11.8 Å apart. There, at one mean-value k-point, away from Γ, VASP relaxed ten defect structures with PBEsol, and then, with r²SCAN+rVV10, the best at each charge that the defect held. A relaxation stops, often at its first step in the second functional, once it is predicted to gain under 4 meV more in the first or 8 meV in the second, and that gain is counted. One that runs out of steps may have up to 50 meV left. The size correction (after Kumagai and Oba) uses a static permittivity of 14.2 to 17.1 by axis. Across a direct gap of only 0.54 eV that permittivity may be too large, and so the correction too small.", "Only its likeliest places were calculated, so a lower one may have been missed. Only the nearest neighbours are listed, so longer bonds may be left out.", "The remaining notes are on the crystal's structure and ground state.", "The ground state's two gaps alone don't show whether spin–orbit coupling has inverted the bands.", "Without spin–orbit coupling, a narrow gap in r²SCAN+rVV10 of a compound of Sb, Te, Hg or Tl can be too wide as well as too narrow.", "With spin–orbit coupling a gap in r²SCAN+rVV10 is usually too narrow, unless the bands are inverted, so it needn't be nearer the real one than the gap without."], "structure": {"cell": {"a": 4.439, "c": 6.341}, "sites": [["Hg", "1a", 0, 0, 0], ["Zn", "1c", 0.5, 0.5, 0.5], ["Te", "2g", 0, 0.5, 0.2717]], "relaxed_in": "r²SCAN+rVV10", "starting_structure": "a calculated one from the Materials Project"}, "values": {"host_band_gap_eV": 1.26, "stable_charges": [1, -1], "transition_levels": [{"charges": "+1/-1", "above_valence_band_eV": 1.1, "below_conduction_band_eV": 0.16}]}, "ground_state": {"method": "r²SCAN+rVV10", "program": "our DFT code", "energy_above_hull_meV_per_atom": 11, "magnetic_order": "none"}, "notes_on_the_results": {"notes": ["VASP then ran DD-RSH-CAM on three of the defect's structures and on the perfect cell, with the atoms held. Those are the states that were stable in r²SCAN or might become so, and the hybrid hasn't tested any other charge. The valence-band top is the perfect cell's highest level, moved by r²SCAN's step from its k-point to the true top, and the gap of 1.3 eV is DD-RSH-CAM's by our DFT code. These values leave out spin–orbit coupling, which narrows the ground state's gap by 0.25 eV. DD-RSH-CAM's share of exact exchange falls from 100% at short range to 10% at long range, which is the inverse of the crystal's electronic permittivity, and is half way between at 0.4 Å.", "As the Fermi level rises through the gap, the defect's charge goes from +1 to −1. (+1/−1) lies 1.10 eV above the valence-band top and 0.16 eV below the conduction-band bottom. It takes more than one electron at once (negative U), and there the charge 0 lies 0.16 eV higher by a hydrogen-like estimate.", "Counting from the valence-band top, the study from r²SCAN+rVV10's energies, in HSE06's gap of 1.0 eV, has (+1/−1) at 0.87 eV. That puts (+1/−1) 0.10 eV below HSE06's conduction-band bottom.", "At a charge of +1, it has 1 Te at 1.69 Å, and one Hg atom has moved 0.8 Å away from it. At a charge of −1, it has 1 Zn at 1.54 Å, and one Zn atom has moved 1.3 Å towards it.", "The remaining notes are on the crystal's structure and ground state.", "Another structure of this formula, one built by analogy in space group I-42d, lies 8 meV per atom below the crystal."]}, "run_times": {"this_property": ["Our DFT code, r²SCAN DFPT permittivity and Born charges with their ground state (4 atoms, 294 k-points, further k-points of its own for the field's response): 58 s on 4 vCPUs (AMD EPYC).", "Our DFT code, RPA@r²SCAN dielectric matrix at one q-point with its ground state (4 atoms, 4 k-points, 1,122 empty bands, 150 eV screening cutoff): 12 s on 16 vCPUs (Intel Xeon).", "Our DFT code, DD-RSH-CAM single point (4 atoms, 108 k-points): 34 s on 16 vCPUs (Intel Xeon).", "Our DFT code, r²SCAN single point, 2 runs (4 atoms): 7 s (72 k-points) and 8 s (294 k-points) on 4 vCPUs (AMD EPYC).", "Our DFT code, r²SCAN single point with band energies, 2 runs (4 atoms, 245 k-points): 7 s (bands at 3 k-points) and 15 s (bands at 100 k-points) on 4 vCPUs (AMD EPYC).", "Our DFT code, HSE06 single point (4 atoms, 108 k-points): 26 s on 16 vCPUs (Intel Xeon).", "Our DFT code, r²SCAN single point with band energies (4 atoms, 245 k-points, bands at 4 k-points): 8 s on 4 vCPUs (Intel Xeon).", "Our DFT code, r²SCAN DFPT Γ-point phonons, permittivity and Born charges with their ground state (4 atoms, 294 k-points, further k-points of its own for the field's response): 88 s on 16 vCPUs (Intel Xeon).", "pydefect, finite-size charge corrections, 16 runs: 2 to 4 s each on 4 vCPUs, summing to 47 s.", "Its runs, timed or not, include those on the perfect crystal, and the semilocal search for the defect's structures."]}}